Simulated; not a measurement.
{"formula": "ZnMn2SnO6", "space_group": "R3", "property": "phonon spectrum", "method": {"name": "harmonic phonons by finite displacements in r²SCAN+U", "program": "The DFT code for the forces and phonopy 4.13 for the dynamical matrices, with our own scripts for the force constants, their interpolation and the sums", "known_error": "In our tests of r²SCAN on magnetic insulators, mostly with a U, the highest optical frequency at Γ, without any longitudinal shift, was typically 1% from the measured one and at worst 35% (17 crystals), and the entropy, which lacks the spins' part, up to 22% too low (4). Those tests had phonopy's usual interpolation, and not this one, which hasn't been tested against measurement. It's least sure for the softest sound waves, which it can make too stiff or too soft, and so for the displacements, above all in layers, chains or molecules."}, "notes": ["The force constants are from frozen waves at 4 distinct wavevectors, on a superlattice that is at least 10 Å across.", "The LO–TO splitting is from Born charges and ε∞ found by perturbation theory with PBEsol+U, on the crystal as relaxed in PBEsol+U, with a U of 3.9 eV on Mn, so the longitudinal modes and the highest frequency are less sure than the rest.", "The sums over the modes are given whether or not the crystal survives to each temperature, and leave out anharmonicity, thermal expansion and the spins' part.", "An instability between the calculated wavevectors could be missed, as could a weak one to a uniform strain.", "The Debye temperature is that of a Debye spectrum with the same mean frequency, and can lie far from the usual one, which rests on the sound waves.", "Wavevectors q are in the reciprocal axes of the conventional cell.", "The values leave out spin–orbit coupling.", "The remaining notes are on the crystal's structure and ground state.", "In our tests on oxides, the gap in r²SCAN with a U missed measured ones by 0.5 eV on average, and was about as often too wide as too narrow.", "r²SCAN+U can choose the wrong magnetic order, or give one to a crystal that really has none."], "structure": {"cell": {"a": 5.172, "c": 14.081}, "sites": [["Zn", "3a", 0, 0, 0], ["Mn", "3a", 0, 0, 0.2112], ["Mn", "3a", 0, 0, 0.7251], ["Sn", "3a", 0, 0, 0.5186], ["O", "9b", 0.0356, 0.6971, 0.2818], ["O", "9b", 0.0405, 0.376, 0.7905]], "relaxed_in": "r²SCAN+U (U = 1.7 eV on Mn)", "starting_structure": "a calculated one from the Alexandria database"}, "values": {"has_imaginary_modes": false, "highest_frequency_cm-1": 633, "optical_frequencies_at_gamma_cm-1": [127, 173, 174, 174, 206, 206, 228, 255, 255, 310, 310, 357, 357, 377, 384, 423, 423, 476, 476, 477, 499, 499, 511, 537, 611, 611, 619], "frequencies_at_zone_boundary_cm-1": {"q = (0, 0, 3/2)": [77, 77, 134, 136, 136, 149, 208, 231, 231, 244, 257, 257, 321, 321, 351, 351, 359, 371, 426, 426, 478, 478, 491, 522, 522, 549, 592, 592, 605, 615], "q = (1/2, 0, 1/2)": [94, 105, 109, 131, 147, 155, 185, 204, 213, 236, 267, 269, 303, 324, 335, 347, 359, 393, 425, 459, 467, 488, 498, 513, 528, 543, 555, 596, 621, 632], "q = (0, 1/2, 1)": [102, 115, 121, 132, 141, 173, 182, 194, 203, 224, 261, 277, 308, 326, 337, 349, 366, 369, 416, 450, 461, 494, 498, 512, 528, 548, 570, 588, 613, 629]}, "dispersion_cm-1": {"(ζ, 0, 0)": {"ζ = 0": [0, 0, 0, 127, 173, 174, 175, 206, 208, 228, 255, 260, 310, 332, 357, 359, 377, 384, 423, 427, 476, 477, 496, 499, 511, 537, 573, 611, 614, 619], "ζ = 3/4*": [80, 98, 120, 134, 151, 161, 191, 203, 219, 234, 262, 266, 319, 324, 344, 347, 359, 382, 422, 444, 472, 479, 498, 522, 527, 544, 564, 593, 613, 625], "ζ = 3/2": [102, 115, 121, 132, 141, 173, 182, 194, 203, 224, 261, 277, 308, 326, 337, 349, 366, 369, 416, 450, 461, 494, 498, 512, 528, 548, 570, 588, 613, 629]}, "(ζ, ζ, 0)": {"ζ = 0": [0, 0, 0, 127, 173, 174, 175, 206, 208, 228, 255, 260, 310, 332, 357, 359, 377, 384, 423, 427, 476, 477, 496, 499, 511, 537, 573, 611, 614, 619], "ζ = 1/3*": [102, 113, 125, 136, 141, 148, 175, 195, 213, 241, 250, 285, 309, 326, 335, 351, 355, 379, 418, 452, 470, 493, 496, 520, 530, 543, 553, 589, 620, 632], "ζ = 1/2": [102, 115, 121, 132, 141, 173, 182, 194, 203, 224, 261, 277, 308, 326, 337, 349, 366, 369, 416, 450, 461, 494, 498, 512, 528, 548, 570, 588, 613, 629]}, "(0, 0, ζ)": {"ζ = 0": [0, 0, 0, 130, 174, 174, 206, 206, 208, 250, 255, 255, 310, 310, 357, 357, 377, 385, 423, 423, 476, 476, 479, 499, 499, 537, 576, 611, 611, 619], "ζ = 3/4*": [49, 51, 104, 132, 151, 158, 205, 220, 222, 251, 255, 257, 310, 322, 351, 359, 366, 379, 422, 429, 472, 485, 488, 504, 507, 544, 588, 602, 605, 620], "ζ = 3/2": [77, 77, 134, 136, 136, 149, 208, 231, 231, 244, 257, 257, 321, 321, 351, 351, 359, 371, 426, 426, 478, 478, 491, 522, 522, 549, 592, 592, 605, 615]}}, "density_of_states": {"bin_width_cm-1": 40, "percent_of_modes": [0, 1, 7, 9, 7, 8, 6, 4, 12, 5, 4, 6, 10, 8, 5, 7]}, "mean_frequency_cm-1": 349, "mean_frequency_by_element_cm-1": {"Zn": 158, "Mn": 271, "Sn": 206, "O": 431}, "debye_temperature_of_the_mean_frequency_K": 670, "widest_gap_cm-1": 22, "branch_groups": [{"branches": 12, "range_cm-1": [0, 287], "kinetic_energy_percent": {"Mn": 31, "O": 26, "Zn": 23, "Sn": 20}}, {"branches": 6, "range_cm-1": [302, 393], "kinetic_energy_percent": {"O": 67, "Mn": 24}}, {"branches": 12, "range_cm-1": [415, 633], "kinetic_energy_percent": {"O": 91}}], "zero_point_energy_meV_per_atom": 64.9, "vibrational_free_energy_meV_per_atom": {"50 K": 65, "100 K": 64, "200 K": 55, "298 K": 40, "600 K": -45, "1000 K": -212}, "vibrational_entropy_J_per_K_mol_atoms": {"50 K": 0.9, "100 K": 4.1, "200 K": 11.8, "298 K": 18.7, "600 K": 33.9, "1000 K": 46.1}, "isochoric_heat_capacity_J_per_K_mol_atoms": {"50 K": 2.4, "100 K": 7.3, "200 K": 15.2, "298 K": 19.3, "600 K": 23.3, "1000 K": 24.3}, "isochoric_specific_heat_at_298_K_J_per_g_K": 0.496, "mean_on_site_force_constant_N_per_m": {"Zn": 115, "Mn": 290, "Sn": 416, "O": 193}, "rms_displacement_along_one_axis_at_298_K_Å": {"Zn": 0.082, "Mn": 0.066, "Sn": 0.062, "O": 0.076}, "rms_displacement_along_one_axis_at_0_K_Å": {"Zn": 0.043, "Mn": 0.038, "Sn": 0.031, "O": 0.054}, "rms_displacement_by_axis_at_298_K_Å": {"Zn": {"c": 0.091, "perpendicular to c": 0.077}, "Mn": {"c": 0.068, "perpendicular to c": 0.065}, "Sn": {"c": 0.067, "perpendicular to c": 0.059}, "O": {"c": 0.081, "perpendicular to c": 0.074}}}, "ground_state": {"method": "r²SCAN+U", "program": "dft", "energy_above_hull_meV_per_atom": 88, "magnetic_order": "ferromagnetic"}, "notes_on_the_results": {"notes": ["For the interpolation, each force constant, apart from the dipoles' part, which is summed by Ewald's method, is shared among its pair's periodic images, with weights that fall as the seventh power of their distance, and the shares are then adjusted to meet Born and Huang's conditions of rotational invariance and zero stress. That leaves the modes at the superlattice's own wavevectors as they were calculated.", "The optical frequencies at Γ are without the shift of the longitudinal modes, which takes none above the highest.", "The zone's boundary is listed only where a wave doubles the cell. The softest mode there has 44% of its kinetic energy on Sn, 24% on O and 22% on Mn, and moves the atoms mostly perpendicular to c. Sn moves furthest.", "The forces are those of its calculated ferromagnetic order at 0 K.", "The dispersion's lines are in the reciprocal axes of the conventional cell, and run from Γ up to the wave that doubles the primitive cell. A point with * is interpolated, which is least sure for the lowest branches, and can make a real mode imaginary, or an imaginary one real. At ζ = 0 the longitudinal modes have their shift for that direction."]}, "run_times": {"this_property": ["r²SCAN+U single point, 93 runs (spin-polarised): from 17 s (10 atoms, 8×8×8 k-mesh) to 93 s (20 atoms, 256 k-points) on 16 vCPUs, summing to 88 min.", "PBEsol+U single point, 3 runs (10 atoms, spin-polarised): from 10 s (98 k-points) to 30 s (8×8×8 k-mesh) on 4 vCPUs (AMD EPYC), summing to 60 s.", "PBEsol+U relaxation (10 atoms, 196 k-points, spin-polarised, 6 steps): 12 s on 16 vCPUs (AMD EPYC).", "PBEsol+U single point with band energies (10 atoms, 7×7×7 k-mesh, bands at 249 k-points, spin-polarised): 21 s on 16 vCPUs (AMD EPYC).", "PBEsol+U single point with band energies, 2 runs (10 atoms, 7×7×7 k-mesh, spin-polarised): 22 s (bands at 15 k-points) and 25 s (bands at 38 k-points) on 4 vCPUs (AMD EPYC).", "PBEsol+U DFPT permittivity and Born charges with their ground state (10 atoms, 7×7×7 k-mesh, further k-points of its own for the field's response, spin-polarised): 52 s on 16 vCPUs (AMD EPYC).", "phonopy, phonon spectrum and thermal properties from given force constants (10 atoms): 6 s on 4 vCPUs (AMD EPYC).", "phonopy, phonon spectrum and thermal properties from given force constants (10 atoms): 28 s on 1 vCPU (Intel Xeon).", "phonopy, phonon density of states from given force constants (10 atoms): 13 s on 1 vCPU (Intel Xeon).", "phonopy, phonon dispersion from given force constants (10 atoms): 1 s on 1 vCPU (Intel Xeon).", "Together these used 24 vCPU-hours."]}}